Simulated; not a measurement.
{"material": "amorphous C₈₄H₉Si₇ at 2.895 g/cm³", "family": "covalent amorphous films", "design": {"base": "C", "second": "Si", "second_percent": 7, "third": "H", "third_percent": 9, "fourth": null, "fourth_percent": 0, "packing": 94}, "nominal_atomic_percent": {"C": 84.0, "H": 9.0, "Si": 7.0}, "method": "One cell of this glass, which learned potentials quenched from the melt and DFT then relaxed. One cell's values scatter about the glass's. Springs hindered gas molecules from forming while it was hot, and where there is Si they also hinder any O from bonding to C or H. The density is an input. So fast a quench leaves far more dangling bonds than a real film has, and the composition may really crystallise or unmix. VASP then calculated the cells in r²SCAN+rVV10 at one k-point, without spin. A cell counts as relaxed if no force is over 0.15 eV/Å. A learned potential proposes how the ions follow a strain or a field, and directions in which it slides are pinned. That can leave one cell's modulus a fifth too high. The moduli are Voigt's averages, an upper bound. Neighbours are counted within 0.4 Å of the sum of their covalent radii but not across four-membered rings, and their means are over the atoms other than hydrogen. The mean bond length averages each kind of bond's median, and leaves out bonds to hydrogen. The formation energy is from the elements' crystals and molecules, whose runs had their own cutoff and k-meshes, with no correction. The electrons' responses are plain r²SCAN's. The spectrum is of independent electrons on a finer mesh, with the empty bands raised by HSE06's shift. The index is at 633 nm, from ε∞ in a finite field, with that spectrum's dispersion. A defect's absorption can pull a cell's index below √ε∞.", "check_against_measurements": {"summary": "Against measurements on deposited films, at their measured densities, this method's mean error, and its root-mean-square error in a change, were: Young's modulus 15% high and 31% (9 cases, and 4 with no value); index 31% high and 76% (10 cases, and 7 with no value); dielectric constant κ 4% low and 23% (13 cases, and 1 with no value). Over amorphous materials of all sorts, they were 1% high and 2% for 50 bond lengths, and 1% high and 13% for 53 coordination numbers. The index did no better than predicting no change. No formation energy or thermal conductivity was compared.", "properties": {"Young's modulus": {"bar": "missed, with an error in a change of 31%, against a bar of 22% and 143% for predicting no change", "least_change_taken_as_resolved": "37%"}, "dielectric constant κ": {"bar": "missed, with an error in a change of 23%, against a bar of 15% and 40% for predicting no change", "least_change_taken_as_resolved": "27%"}, "mean bond length": {"bar": "missed, with an error in a change of 2.7% among films, against a bar of 2% and 22% for predicting no change", "least_change_taken_as_resolved": "4%"}, "mean coordination number": {"bar": "missed, with an error in a change of 13% (15% among films), against a bar of 10% and 69% for predicting no change", "least_change_taken_as_resolved": "17%"}}, "failed": {"refractive index": "an error in a change of 76%, against a bar of 3.5% and 18% for predicting no change"}}, "atoms_in_the_cell": {"C": 91, "H": 10, "Si": 7}, "density_g_per_cm3": 2.895, "youngs_modulus_gpa": 483.642, "mean_coordination": 3.612, "mean_bond_length_angstrom": 1.578, "formation_energy_ev_per_atom": 0.498, "pressure_gpa": 11.425, "bulk_modulus_gpa": 286.214, "shear_modulus_gpa": 198.479, "hse06_gap_between_levels_at_gamma_ev": 0.477, "failures": ["It gave no response to a field. Its ε∞ was very uneven or far too large, as a level in the gap can make it, and is left out."], "structure_from_the_learned_potential": {"cubic_cell_side_angstrom": 9.067, "positions_angstrom": {"C": [[8.41, 3.937, 1.817], [1.732, 7.643, 0.719], [6.212, 2.108, 1.648], [5.071, 3.451, 6.194], [3.161, 5.123, 5.132], [4.584, 2.325, 3.802], [4.727, 0.774, 3.946], [5.331, 6.379, 7.869], [0.213, 0.254, 1.617], [4.678, 7.046, 1.663], [0.589, 4.784, 3.671], [3.577, 2.521, 2.727], [7.208, 2.241, 0.58], [8.949, 1.247, 5.251], [8.657, 8.321, 8.011], [6.361, 4.488, 3.471], [2.411, 6.048, 6.265], [1.075, 3.752, 4.584], [5.212, 1.011, 1.432], [9.0, 6.177, 6.749], [3.167, 5.763, 0.269], [7.197, 6.194, 1.756], [1.819, 2.664, 0.574], [1.439, 0.947, 7.24], [6.6, 7.78, 6.354], [7.615, 6.507, 0.431], [3.607, 0.297, 4.994], [1.282, 0.035, 0.651], [7.996, 1.905, 7.376], [4.333, 0.312, 2.543], [0.559, 4.149, 2.376], [0.265, 1.685, 8.021], [1.2, 8.153, 5.99], [8.108, 8.698, 1.307], [0.521, 0.692, 2.939], [3.382, 7.921, 4.956], [3.44, 5.794, 3.825], [6.273, 2.832, 5.424], [8.41, 2.949, 0.786], [5.656, 5.614, 5.607], [7.194, 8.599, 2.367], [1.888, 0.894, 3.334], [6.963, 1.778, 8.397], [6.911, 7.26, 2.652], [0.179, 2.891, 5.351], [3.651, 8.178, 8.541], [7.705, 5.479, 7.074], [2.84, 7.242, 0.067], [6.873, 2.126, 2.977], [2.915, 1.219, 7.51], [6.273, 5.586, 4.348], [1.848, 5.245, 0.778], [2.98, 1.129, 2.319], [0.464, 2.559, 0.075], [6.384, 1.262, 5.702], [1.09, 5.488, 6.667], [3.431, 0.573, 8.825], [6.369, 6.291, 6.741], [3.076, 3.727, 2.404], [7.798, 5.341, 8.584], [8.613, 0.771, 3.896], [0.022, 7.621, 6.648], [6.58, 6.959, 3.996], [4.194, 7.853, 2.626], [7.808, 0.935, 6.235], [3.877, 1.036, 6.311], [2.233, 0.849, 4.656], [6.161, 0.353, 4.48], [4.24, 5.643, 1.471], [3.617, 5.064, 2.701], [1.848, 3.858, 1.576], [6.419, 7.984, 4.886], [7.089, 4.731, 2.151], [5.513, 8.493, 6.996], [6.035, 3.012, 3.913], [4.788, 7.761, 7.841], [5.604, 1.477, 8.105], [4.785, 1.011, 0.14], [1.274, 6.5, 1.513], [7.893, 8.515, 6.709], [8.045, 7.789, 0.167], [3.682, 7.214, 3.817], [4.518, 4.84, 5.909], [7.191, 0.653, 3.417], [2.405, 3.843, 5.094], [0.641, 0.256, 8.322], [5.327, 0.842, 6.759], [1.183, 0.562, 5.738], [2.329, 7.427, 5.81], [0.132, 5.987, 3.978], [2.423, 1.046, 0.88]], "H": [[7.838, 2.603, 2.916], [1.204, 5.094, 8.984], [5.243, 7.523, 0.894], [7.092, 4.574, 8.88], [8.906, 6.714, 3.262], [0.22, 6.437, 1.649], [0.054, 6.296, 4.982], [1.728, 6.583, 2.498], [5.711, 6.164, 8.852], [8.756, 4.896, 8.788]], "Si": [[3.759, 5.461, 7.554], [5.112, 3.339, 8.07], [3.662, 2.592, 5.363], [5.505, 4.07, 1.22], [7.782, 3.565, 6.257], [2.886, 3.035, 8.165], [1.335, 3.696, 6.665]]}}, "structure_relaxed_by_dft": {"cubic_cell_side_angstrom": 9.067, "positions_angstrom": {"C": [[8.421, 3.931, 1.841], [1.711, 7.648, 0.704], [6.201, 2.122, 1.643], [5.072, 3.455, 6.223], [3.168, 5.121, 5.141], [4.591, 2.315, 3.782], [4.725, 0.757, 3.952], [5.335, 6.381, 7.871], [0.213, 0.306, 1.61], [4.704, 7.011, 1.684], [0.598, 4.849, 3.675], [3.587, 2.507, 2.706], [7.217, 2.227, 0.579], [8.947, 1.221, 5.248], [8.672, 8.317, 8.005], [6.369, 4.478, 3.477], [2.388, 6.028, 6.259], [1.058, 3.782, 4.575], [5.222, 0.982, 1.438], [8.986, 6.167, 6.739], [3.18, 5.779, 0.29], [7.204, 6.186, 1.759], [1.835, 2.678, 0.583], [1.447, 0.961, 7.236], [6.596, 7.787, 6.35], [7.618, 6.51, 0.43], [3.607, 0.287, 4.994], [1.274, 0.046, 0.638], [7.998, 1.919, 7.373], [4.339, 0.288, 2.545], [0.568, 4.169, 2.39], [0.267, 1.699, 8.017], [1.198, 8.146, 5.996], [8.103, 8.712, 1.302], [0.521, 0.692, 2.934], [3.385, 7.905, 4.972], [3.452, 5.781, 3.836], [6.256, 2.827, 5.424], [8.429, 2.932, 0.808], [5.679, 5.595, 5.613], [7.191, 8.604, 2.356], [1.886, 0.888, 3.333], [6.974, 1.769, 8.401], [6.895, 7.259, 2.644], [0.158, 2.895, 5.335], [3.642, 8.182, 8.538], [7.693, 5.485, 7.076], [2.842, 7.254, 0.093], [6.876, 2.118, 2.979], [2.929, 1.253, 7.509], [6.284, 5.582, 4.359], [1.848, 5.254, 0.79], [2.99, 1.116, 2.31], [0.474, 2.551, 0.098], [6.384, 1.266, 5.702], [1.061, 5.468, 6.641], [3.426, 0.586, 8.81], [6.373, 6.296, 6.742], [3.069, 3.719, 2.421], [7.784, 5.344, 8.579], [8.609, 0.724, 3.917], [0.025, 7.62, 6.677], [6.606, 6.967, 4.007], [4.219, 7.827, 2.643], [7.811, 0.933, 6.239], [3.878, 1.056, 6.299], [2.235, 0.844, 4.661], [6.155, 0.358, 4.476], [4.255, 5.614, 1.484], [3.627, 5.045, 2.714], [1.853, 3.868, 1.585], [6.432, 7.995, 4.885], [7.09, 4.734, 2.164], [5.497, 8.5, 6.978], [6.036, 3.013, 3.911], [4.775, 7.763, 7.836], [5.603, 1.473, 8.106], [4.789, 0.984, 0.146], [1.272, 6.498, 1.519], [7.884, 8.514, 6.719], [8.061, 7.794, 0.177], [3.705, 7.195, 3.836], [4.516, 4.831, 5.929], [7.193, 0.661, 3.421], [2.404, 3.839, 5.047], [0.648, 0.268, 8.306], [5.325, 0.847, 6.75], [1.187, 0.559, 5.743], [2.322, 7.414, 5.817], [0.152, 6.061, 3.959], [2.423, 1.049, 0.865]], "H": [[7.85, 2.582, 2.923], [1.212, 5.099, 8.986], [5.232, 7.493, 0.885], [7.033, 4.608, 8.87], [8.938, 6.787, 3.234], [0.217, 6.411, 1.654], [0.046, 6.385, 4.956], [1.737, 6.602, 2.493], [5.73, 6.172, 8.853], [8.722, 4.86, 8.795]], "Si": [[3.741, 5.47, 7.567], [5.108, 3.311, 8.104], [3.683, 2.602, 5.343], [5.535, 4.068, 1.222], [7.755, 3.566, 6.24], [2.861, 3.078, 8.145], [1.317, 3.669, 6.616]]}}, "run_times": ["melt and quenches on learned NEPs in LAMMPS, and an anneal on PET-MAD-S 1.6, 6 runs (104 to 110 atoms): 3,988 to 6,692 s each on 4 vCPUs (AMD EPYC).", "r²SCAN+rVV10 relaxation in VASP, 5 runs (104 to 110 atoms): 281 to 1,026 s each on 16 vCPUs (AMD EPYC, Intel Xeon).", "r²SCAN response to a field in VASP, with no result, 2 runs: 36 to 61 s each on 16 vCPUs (AMD EPYC, Intel Xeon).", "r²SCAN+rVV10 elastic constants in VASP, 4 runs (107 to 110 atoms): 583 to 906 s each on 16 vCPUs (AMD EPYC, Intel Xeon).", "HSE06 levels in VASP, 4 runs (107 to 110 atoms): 51 to 822 s each on 16 vCPUs (AMD EPYC, Intel Xeon).", "r²SCAN optical spectrum in VASP, 4 runs (107 to 110 atoms): 200 to 365 s each on 16 vCPUs (AMD EPYC, Intel Xeon).", "r²SCAN response to a field in VASP, 2 runs (108 to 110 atoms): 1,180 to 1,270 s each on 16 vCPUs (AMD EPYC).", "r²SCAN+rVV10 force constants in VASP, 2 runs (108 to 110 atoms): 461 to 816 s each on 16 vCPUs (AMD EPYC)."]}